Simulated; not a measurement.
{"material": "amorphous Hf₂Si₂O₅N₂", "defect": "interstitial K", "method": "These results are calculated by density functional theory, in the hybrid HSE06 unless a key names another functional. The film is modelled by 6 periodic cells, with no surface, which were chosen from 12 for a low energy, a wide gap and few dangling bonds. First the learned potential PET-MAD-S 1.6 quenched them from the melt at about 70 K/ps, with springs to keep hot anions from pairing. r²SCAN then aged each by keeping whichever of over 100 local disturbances lowered it, and r²SCAN+rVV10 relaxed it to zero stress. Plain r²SCAN then relaxed its atoms once more. Each site is a random hollow of a cell. The film only relaxes about the defect, and isn't melted or annealed with it, so an impurity that was there during growth may be bonded otherwise. The search can move the defect by a bond or more, and to another place at each charge. Our plane-wave PAW DFT code relaxed each charge at fixed volume and spin, first in r²SCAN (500 eV) from distorted starts and from the neighbouring charges' structures, and then in HSE06 (450 eV) from the best of those, at Γ. Spin–orbit coupling and zero-point motion are left out. Charged cells have Kumagai and Oba's correction, and vertical levels that of Gake et al., both in our own code, with the film's dielectric constants from perturbation theory in r²SCAN, at Γ in one to three of its cells.", "known_error": "In our tests, mostly on vacancies, H and main-group guests in oxides and nitrides, a site's thermodynamic level in HSE06 moved by 0.05 eV in VASP at the same structures (root mean square), by 0.2 in a cell four times as large, and by 0.2 with 60% more starts, which moved a mean of six sites by 0.1. Most hardly moved, and a few by 1 eV or more. Those starts moved HSE06's vertical levels by 0.4 eV, and formation energies in both HSE06 and r²SCAN by 0.2, apart from two sites in Si₃N₄. Where we compared them, HSE06's gaps of such cells lay from about 1.5 eV under measured ones (SiO₂ and AlN) to about 1 over (Nb₂O₅), so whether a level near an edge is in a real film's gap isn't settled.", "check_against_measurements": "We found no measured level of an identified defect in an amorphous nitride. In HSE06, eleven vertical levels in amorphous oxides were 0.9 eV from measured absorption, photoemission and detrapping energies (root mean square), which misses our bar of 0.6, though an absorption also has the attraction that these leave out. The error in a change was 1.2 eV, against 2.1 for predicting none. HSE06's thermodynamic levels in two silicate glasses failed against redox potentials in melts: under 80% of pairs were in order, and changes were worse than predicting none. A melt compensates each charge and these cells don't, and the errors follow the defect's charge, by about 1 eV for each unit.", "definitions": "A level is the Fermi level at which two relaxed charges are equal in energy, whatever barrier lies between them. A vertical level keeps the atoms of its first charge, and has no attraction between electron and hole. Each method's edges are its own highest filled and lowest empty levels of the same cell with nothing added. They can be tail states, and they and the film's own traps can lie on the miscoordinated atoms that a fast quench leaves. U is the level at which a charge gains an electron less that at which it loses one. It is given only at sites where every carrier is on or beside the defect, and the spin on the K changes in both steps with no bond between anions made or broken, so its mean needn't be the difference of the mean levels. A carrier counts as spread if under about half of it lies in a sphere of 15 atoms' volume. So small a cell can't hold a shallow, hydrogen-like state. A state with no unpaired electron is spin-restricted. Each method has its own state of each charge, which is the lowest that it found, except that one with a spread carrier has to be 0.7 eV lower to count, and one with a carrier trapped elsewhere 0.5 eV. Charges that weren't tried can be lower, as the film itself can trap further carriers. A bond is any contact within 0.45 Å of the covalent radii's sum that no third atom bridges at over 80°. Formation energies have the Fermi level at the method's own valence edge, and exchange atoms with bcc K. They leave out what the glass itself gained, where undoing the defect shows a gain. If the K held all the change, its formal valence would be the charge. An atom's spin or share is that in its Voronoi cell.", "charges_tried": ["+1", "0"], "site": "5 of 6", "place_angstrom": [8.28, 4.43, 4.67], "the_host_cells_atoms_by_number_of_bonds_in_r2scan": {"Hf": {"4": 2, "5": 2, "6": 10, "7": 6}, "N": {"3": 11, "4": 8, "5": 1}, "O": {"2": 23, "3": 24, "4": 3}, "Si": {"4": 20}}, "structure_before_relaxing_made_from_the_r2scan_host": {"lattice_angstrom": [[10.618, -0.481, -0.106], [-0.513, 11.614, -0.284], [-0.089, -0.256, 11.61]], "positions_angstrom": {"Hf1": [6.09, 10.87, 4.7], "Hf2": [5.88, 0.7, 11.68], "Hf3": [9.76, 3.67, 6.21], "Hf4": [1.76, 4.45, 9.17], "Hf5": [2.47, 8.96, 8.69], "Hf6": [9.91, 1.91, 2.24], "Hf7": [1.46, 0.13, 4.27], "Hf8": [2.86, 9.08, 4.97], "Hf9": [1.27, 7.53, 0.09], "Hf10": [4.61, 1.4, 3.72], "Hf11": [6.99, 8.47, 8.68], "Hf12": [1.08, 6.0, 3.4], "Hf13": [9.9, 6.25, 8.95], "Hf14": [1.81, 0.58, 9.73], "Hf15": [5.32, -0.4, 8.41], "Hf16": [8.43, -0.03, 9.3], "Hf17": [5.89, 6.72, 4.88], "Hf18": [1.42, 6.44, 6.51], "Hf19": [10.07, 9.62, 10.82], "Hf20": [10.38, 9.17, 7.0], "N21": [6.14, 7.63, 6.65], "N22": [10.36, 0.13, 10.39], "N23": [6.43, 0.44, 9.86], "N24": [4.68, 5.22, 5.79], "N25": [2.71, 1.22, 2.49], "N26": [1.7, 9.86, 3.48], "N27": [3.56, 3.17, 3.98], "N28": [1.33, 4.07, 2.5], "N29": [8.08, 9.82, 10.1], "N30": [0.23, 5.09, 7.69], "N31": [3.77, 3.9, 9.77], "N32": [4.62, 10.05, 6.0], "N33": [8.84, 2.13, 9.4], "N34": [4.44, 7.88, 3.98], "N35": [3.41, 7.6, 6.94], "N36": [6.13, 10.68, 0.53], "N37": [3.26, 1.52, 11.28], "N38": [-0.24, 3.24, 0.46], "N39": [10.15, 5.33, 4.83], "N40": [0.63, 1.97, 3.83], "O41": [10.26, 7.29, 3.1], "O42": [2.8, 5.41, 7.72], "O43": [8.35, 2.83, 2.98], "O44": [2.47, 7.1, 2.05], "O45": [5.02, 6.34, 1.87], "O46": [7.47, 2.22, 0.49], "O47": [5.77, 5.27, 11.04], "O48": [8.82, 7.84, 8.15], "O49": [6.4, 3.51, 9.19], "O50": [4.63, 1.17, 7.47], "O51": [4.69, 9.06, 8.51], "O52": [9.15, 0.14, 1.98], "O53": [9.87, 9.94, 2.9], "O54": [4.3, 8.8, 1.39], "O55": [5.83, 2.0, 2.27], "O56": [2.04, 4.97, 5.07], "O57": [7.78, 6.66, 4.2], "O58": [4.47, 3.91, 0.88], "O59": [8.12, 3.71, 7.21], "O60": [2.02, 1.0, 7.81], "O61": [5.23, 5.86, 8.55], "O62": [1.74, 7.43, 4.76], "O63": [2.45, 8.1, 10.43], "O64": [8.56, 4.93, 9.47], "O65": [5.99, 1.1, 5.02], "O66": [6.79, 4.5, 1.77], "O67": [2.13, 4.4, -0.09], "O68": [7.2, 9.95, 3.24], "O69": [10.13, 1.73, 6.39], "O70": [0.36, 5.96, 1.21], "O71": [8.37, 9.26, 0.91], "O72": [1.72, 9.71, 6.63], "O73": [3.01, 10.9, 9.09], "O74": [3.08, 0.7, 5.34], "O75": [7.27, -1.31, 8.09], "O76": [9.26, 10.97, 7.5], "O77": [0.87, 5.91, 10.16], "O78": [10.39, 10.8, 5.43], "O79": [0.55, 10.12, 9.12], "O80": [3.05, 3.07, 6.58], "O81": [-0.44, 8.03, 10.62], "O82": [4.67, 10.92, 3.02], "O83": [0.99, 2.65, 9.65], "O84": [9.69, 7.99, 5.55], "O85": [0.76, 7.8, 7.92], "O86": [1.76, -0.21, 0.22], "O87": [0.51, 9.14, 1.12], "O88": [6.41, 8.04, 10.59], "O89": [8.33, -0.1, 5.69], "O90": [3.76, 11.34, 0.65], "Si91": [7.13, 2.93, 1.91], "Si92": [9.35, 6.81, 4.5], "Si93": [3.2, 1.47, 6.83], "Si94": [5.55, 5.13, 0.95], "Si95": [10.17, 1.83, 10.39], "Si96": [4.04, 7.54, 2.38], "Si97": [8.38, 10.25, 2.23], "Si98": [0.35, 9.21, 2.73], "Si99": [4.81, 8.63, 6.88], "Si100": [9.75, 0.18, 6.35], "Si101": [8.0, 3.52, 8.86], "Si102": [7.07, 9.29, 11.37], "Si103": [0.84, 4.42, 0.93], "Si104": [4.27, 6.06, 7.24], "Si105": [4.78, 10.32, 1.49], "Si106": [3.4, 3.22, 11.27], "Si107": [2.08, 2.71, 3.21], "Si108": [3.43, 4.12, 5.36], "Si109": [5.3, 4.61, 9.61], "Si110": [2.92, 0.67, 0.92], "K111": [8.28, 4.43, 4.67]}}, "gap_in_hse06_ev": 4.62, "gap_in_r2scan_ev": 3.65, "levels": [{"charges": "+1/0", "above_valence_edge_in_hse06_ev": 4.03, "below_conduction_edge_in_hse06_ev": 0.59, "above_valence_edge_in_r2scan_ev": 3.34, "notes_on_hse06": ["Here a carrier lies mainly on the film's atoms beyond the defect's first neighbours at charge 0, in a trap that the film has anyway or that the defect made."]}], "states_in_hse06": [{"charge": "+1", "unpaired_electrons": 0, "lowest_of_the_charges_tried_at_fermi_levels": "below 4.03 eV", "formation_energy_in_r2scan_ev": -3.81, "correction_included_in_hse06_ev": 0.36, "bonds_of_the_added_K": "O at 2.46, O at 2.50, O at 2.54, O at 2.67, N at 2.76, O at 2.93 Å", "unpaired_electrons_tried_in_either_method": [0], "starts": {"HSE06": 1, "r²SCAN": 8}, "largest_force_ev_per_angstrom": 0.033, "relaxed_positions_of_atoms_that_moved_over_0.15_angstrom": {"N21": [5.99, 7.47, 6.68], "O59": [8.28, 3.79, 7.31], "O64": [8.69, 4.91, 9.62], "O89": [8.23, 0.01, 5.8], "Si101": [8.12, 3.55, 8.97], "K111": [6.07, 2.99, 6.61]}}, {"charge": "0", "unpaired_electrons": 1, "carriers": "some trapped elsewhere in the film", "lowest_of_the_charges_tried_at_fermi_levels": "above 4.03 eV", "formation_energy_in_r2scan_ev": -0.47, "bonds_of_the_added_K": "O at 2.45, O at 2.51, O at 2.54, O at 2.68, N at 2.77, O at 2.87 Å", "atoms_with_most_spin": [{"atom": "Hf12", "spin": 0.59, "from_the_added_atom_angstrom": 6.6, "bonds": "O at 2.12, N at 2.16, O at 2.29, N at 2.31, O at 2.34, O at 2.34, O at 2.35 Å"}], "unpaired_electrons_tried_in_either_method": [1], "starts": {"HSE06": 3, "r²SCAN": 24}, "largest_force_ev_per_angstrom": 0.009, "relaxed_positions_of_atoms_that_moved_over_0.15_angstrom": {"Hf3": [9.89, 3.72, 6.27], "N21": [6.01, 7.49, 6.67], "N39": [10.17, 5.4, 5.0], "O56": [1.9, 4.84, 5.19], "O59": [8.26, 3.82, 7.33], "O64": [8.69, 4.91, 9.65], "O89": [8.23, -0.01, 5.79], "Si101": [8.13, 3.56, 8.98], "K111": [6.06, 3.0, 6.62]}}]}